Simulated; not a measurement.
{"formula": "Mn2Co2Al7", "space_group": "C2/m", "property": "plasma frequency and Fermi velocity", "method": {"name": "r²SCAN", "program": "The DFT code and BoltzTraP2 26.3.1", "known_error": "In our tests on 28 metals, its plasma frequencies missed the measured ones by 13% in the median and were mostly too high, most of all in the magnets Fe and FeSn, at 1.7 and 2.6 times the measured."}, "notes": ["BoltzTraP2 interpolated the bands from 529 irreducible k-points. The sums over the Fermi surface are at 300 K, without spin–orbit coupling. The plasma frequency is Drude's, unscreened. All electrons are taken to have one mean free path λ, which isn't calculated. Correlations that make electrons heavier are left out.", "These are the figures of the magnetic order that is given, and can change much with that order.", "The remaining notes are on the crystal's structure and ground state.", "r²SCAN puts the magnetic metals Cr, Fe and Co too low in energy beside many of their compounds, so one that has been made can seem unstable, most of all where that element is among its competing phases.", "r²SCAN can give a metal moments that are too large, or that the real one lacks, and can choose the wrong order."], "caution": "The crystal's structure or ground state is in some doubt; see the notes after the results.", "structure": {"cell": {"a": 6.356, "b": 7.558, "c": 6.446, "beta": 104.35}, "sites": [["Mn", "4i", 0.39, 0, 0.6539], ["Co", "4g", 0, 0.2998, 0], ["Al", "2c", 0, 0, 0.5], ["Al", "4i", 0.1806, 0, 0.94], ["Al", "8j", 0.2121, 0.3004, 0.6938]], "relaxed_in": "r²SCAN", "starting_structure": "a calculated one from the Alexandria database"}, "values": {"plasma_frequency_eV": 1.77, "rms_fermi_velocity_1e5_m_per_s": 2.64, "resistivity_times_mean_free_path_1e-16_ohm_m2": 43.9, "lowest_plasma_frequency_eV": 1.59, "highest_plasma_frequency_eV": 1.91, "resistivity_times_mean_free_path_along_best_axis_1e-16_ohm_m2": 36.4, "resistivity_times_mean_free_path_along_worst_axis_1e-16_ohm_m2": 58.2}, "ground_state": {"method": "r²SCAN", "program": "dft", "energy_above_hull_meV_per_atom": 78, "magnetic_order": "antiferromagnetic"}, "notes_on_the_results": {"notes": ["The plasma frequency is 1.91 eV at 9° from c, 1.79 at 9° from the normal to the bc plane and 1.59 along b, with a root mean square of 1.77. On their own k-mesh, these sums have 0.23 states per eV and atom at the Fermi level.", "The resistivity times λ is 36.4 × 10⁻¹⁶ Ω m² at 12° from c, 42.3 at 12° from the normal to the bc plane and 58.2 along b, with a harmonic mean of 43.9.", "The remaining notes are on the crystal's structure and ground state.", "Against the structure on which the magnetic orders were first compared, the lowest one's relaxation strains the crystal by up to 2.0% and shifts atoms by up to 0.05 Å."]}, "run_times": {"this_property": ["r²SCAN single point with band energies, 6 runs (22 atoms, 300 k-points, spin-polarised): from 27 s (bands at 84 k-points) to 55 s (bands at 264 k-points) on 16 vCPUs (AMD EPYC), summing to 4.6 min.", "BoltzTraP2, band interpolation and Boltzmann transport, 3 runs (22 atoms, 16 bands): from 4 s (84 irreducible k-points) to 4 s (529 irreducible k-points) on 4 vCPUs (AMD EPYC), summing to 12 s.", "Together these used 74 vCPU-minutes."]}}